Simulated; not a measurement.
{"formula": "Ag2ZnGeS4", "space_group": "I-4", "property": "point defect", "of": {"defect": "Ag on Zn's site"}, "method": {"name": "HSE06 supercell at one k-point, with the atoms held where r²SCAN left them after a search in PBEsol, and corrected for its size", "program": "VASP 6.6.1, with our DFT code for the band gap and the permittivities, and pydefect 0.10.1 for the correction", "known_error": "This sort of defect wasn't checked systematically, but donors' levels deeper than 0.1 eV were 0.3 eV from measured ones on average, and anion vacancies' 0.5 eV."}, "notes": ["Charges from +3 to −3 were calculated, in a supercell of 48 atoms whose images lie 10.5 Å apart. There, at one mean-value k-point, away from Γ, VASP relaxed 23 defect structures with PBEsol, and then, with r²SCAN, the best at each charge that the defect held. A relaxation stops, often at its first step in the second functional, once it is predicted to gain under 4 meV more in the first or 8 meV in the second, and that gain is counted. One that runs out of steps may have up to 50 meV left. The size correction (after Kumagai and Oba) uses a static permittivity of 9.1 to 9.2 by axis.", "Where Ag has a partly filled d or f shell, its levels are less sure, since its structures and spins come from semilocal functionals, and a hybrid too can misplace such a shell.", "Each charge's spin was chosen at a k-point that splits degenerate levels, and in PBEsol unless another came close there, so a higher one may be the true one. Only the nearest neighbours are listed, so longer bonds may be left out.", "The remaining notes are on the crystal's structure and ground state.", "r²SCAN puts Cu's and Ag's filled d levels too high, so such a compound's gap is typically 0.6 to 1.1 eV too narrow, and can close."], "caution": "Some of these results are doubtful; see the notes after them.", "values": {"host_band_gap_eV": 2.16, "stable_charges": [0, -1], "transition_levels": [{"charges": "0/-1", "above_valence_band_eV": 0.5, "below_conduction_band_eV": 1.65}]}, "structure": {"cell": {"a": 5.743, "c": 10.414}, "sites": [["Ag", "2a", 0, 0, 0], ["Ag", "2c", 0, 0.5, 0.25], ["Zn", "2b", 0, 0, 0.5], ["Ge", "2d", 0, 0.5, 0.75], ["S", "8g", 0.2101, 0.2598, 0.6275]], "relaxed_in": "r²SCAN", "starting_structure": "a calculated one from the Materials Project"}, "ground_state": {"method": "r²SCAN", "program": "our DFT code", "energy_above_hull_meV_per_atom": 0, "magnetic_order": "none"}, "notes_on_the_results": {"notes": ["VASP then ran HSE06 on three of the defect's structures and on the perfect cell, with the atoms held. Those are the states that were stable in r²SCAN or might become so, with any other spin that lay lowest in PBEsol but that neither of the two could hold, and the hybrid hasn't tested any other charge. The valence-band top is the perfect cell's highest level, moved by r²SCAN's step from its k-point to the true top, and the gap of 2.2 eV is HSE06's by our DFT code.", "A carrier is widely spread in the hybrid. In so small a cell its exchange with itself and the size correction then make its level too deep, so that isn't settled.", "A charge of +1 isn't counted, since its last carriers are probably the band's own, which only so small a cell holds near the defect.", "As the Fermi level rises through the gap, the defect's charge seems to go from +1 to 0, then −1. (+1/0) isn't settled, and came out 0.06 eV above the valence-band top and 2.10 eV below the conduction-band bottom. (0/−1) lies 0.50 eV above the valence-band top and 1.65 eV below the conduction-band bottom.", "Counting from the valence-band top, the study from r²SCAN's energies, in the same gap, has (0/−1) at 0.78 eV. Not all of that study's levels are settled.", "At a charge of −1, it has 4 S at 2.50 Å, where Zn had 4 S at 2.33 Å. At a charge of 0, with one unpaired electron and 49% of the atoms' spin on three S and two Ag, it has 4 S at 2.46 to 2.51 Å, where Zn had 4 S at 2.33 Å. At a charge of +1, with two unpaired electrons and 52% of the atoms' spin on two Ag and five S, it has 4 S at 2.48 Å, where Zn had 4 S at 2.33 Å.", "At a charge of +1 a carrier has a wide orbital, which in so small a cell gains up to 0.13 eV too much by exchange with itself, so it may be bound that much less."]}, "run_times": {"this_property": ["Our DFT code, r²SCAN single point (8 atoms, 4×4×4 k-mesh): 9 s on 4 vCPUs (Intel Xeon Platinum 8375C).", "Our DFT code, HSE06 single point with band energies (8 atoms, 5×5×5 k-mesh, bands at 2 k-points): 73 s on 16 vCPUs (AMD EPYC).", "Our DFT code, r²SCAN single point with band energies (8 atoms, 5×5×5 k-mesh, bands at 4 k-points): 8 s on 4 vCPUs (AMD EPYC).", "Our DFT code, r²SCAN DFPT Γ-point phonons, permittivity and Born charges with their ground state (8 atoms, 128 k-points, further k-points of its own for the field's response): 2.9 min on 4 vCPUs (Intel Xeon Platinum 8375C).", "pydefect, finite-size charge corrections, 37 runs: 2 to 3 s each on 4 vCPUs, summing to 75 s.", "Its runs, timed or not, include those on the perfect crystal, and the semilocal search for the defect's structures."]}}